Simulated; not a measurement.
{"formula": "HfCoAs", "space_group": "Pnma", "property": "band gap", "method": {"name": "HSE06, without phonons or spin–orbit coupling, but for the values that name the coupling", "program": "dft", "known_error": "In our tests HSE06 closed several narrow gaps, of up to 0.3 eV, and an optical one of 0.75 eV. A zero can also be false where the real crystal has a lower symmetry."}, "notes": ["The remaining notes are on the crystal's structure and ground state.", "A real form can lie above another if it is made at high pressure or temperature. DFT can also misrank two forms, as r²SCAN puts rutile above anatase, and hcp Co above bcc.", "r²SCAN puts the magnetic metals Cr, Fe and Co too low in energy beside many of their compounds, so one that has been made can seem unstable, most of all where that element is among its competing phases."], "caution": "The crystal's structure or ground state is in some doubt; see the notes after the results.", "structure": {"cell": {"a": 6.431, "b": 3.797, "c": 7.195}, "sites": [["Hf", "4c", 0.0193, 0.25, 0.1875], ["Co", "4c", 0.1377, 0.25, 0.5637], ["As", "4c", 0.2683, 0.25, 0.8849]], "relaxed_in": "r²SCAN", "starting_structure": "a calculated one from the Materials Project"}, "values": {"band_gap_eV": 0.0, "band_gap_with_spin_orbit_eV": 0.0}, "ground_state": {"method": "r²SCAN", "program": "dft", "energy_above_hull_meV_per_atom": 46, "band_gap_eV": 0.0, "band_gap_with_spin_orbit_eV": 0.0, "magnetic_order": "none"}, "notes_on_the_results": {"notes": ["The valence and conduction bands overlap, by at least 0.24 eV.", "When HSE06 is made self-consistent with spin–orbit coupling, any gap is still under 0.05 eV.", "The remaining notes are on the crystal's structure and ground state.", "The crystal lies 46 meV per atom above another structure of this formula, one from Alexandria in space group F-43m.", "The ground state's bands, in r²SCAN, touch or overlap only slightly, and that functional can close a real gap."]}, "run_times": {"this_property": ["HSE06 single point with band energies (12 atoms, 108 k-points, bands at 8 k-points): 4.1 min on 16 vCPUs (AMD EPYC).", "HSE06+SOC single point with band energies (12 atoms, 108 k-points, bands at 4 k-points): 15 min on 32 vCPUs (AMD EPYC).", "Together these used 9.2 vCPU-hours."]}}